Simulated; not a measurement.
{"film": "amorphous In–Ga–Zn oxide (In:Ga:Zn = 1:4:1)", "defect": "one H in an oxygen vacancy", "method": "Plane-wave PAW DFT in VASP 6.6.1, with the potentials In_d, Ga_d_GW, Zn, O and H, at 450 eV, in a periodic amorphous cell of about 72 metal atoms, made self-consistent at the one k-point (¼, ¼, ¼). Each run begins with a rough one in PBEsol, which in a charged cell gives a BRMIX warning, as it starts from neutral atoms. Every run is a single point at a structure that r²SCAN relaxed in our DFT code, in a cell that a learned potential had quenched. A defect's structure is a minimum from a search about one site. It needn't be the lowest there, nor its charge the stable one. The cell has one defect for about 100 O, and a uniform background cancels any charge. Its O are matched to the perfect film's by the least movement, which also names any vacant site, and a distance from the defect is from the nearest of that site and its H. r²SCAN and LAK are meta-GGAs, and HSE06 is a screened hybrid. A quadrupole coupling, as NMR sees it, is C_Q = eQV_zz/h, where V_zz is the largest principal value in size of the electric field gradient at the nucleus, with the atoms at rest and no spin. η is that tensor's asymmetry, from 0 to 1, and near 1 the sign of C_Q means little. Q is 2.85783 for ²H, −25.58 for ¹⁷O, 772 for ¹¹⁵In, 107 for ⁷¹Ga and 122 for ⁶⁷Zn, in mb (Pyykkö, Mol. Phys. 116, 1328, 2018), the last good to 8%. The cores are frozen, so their polarisation is left out. The atoms described are any H, any hydroxyl's O, the nearest metal to any H on metal and, where electrons are trapped, the nearby metal or pair of metals whose spheres gain most s electrons in r²SCAN. Beside an H, those must also match the metals that hold the electrons in our DFT code. If that leaves no O or no metal, the most changed one is added, which is that within 4 Å whose 1s level the defect moves most, up or down. In, Ga and Zn count as bonded to O within 2.65, 2.35 and 2.5 Å, and to H within 2.45, 2.2 and 2.25, and H to O within 1.3. Sites with no such form, which can be most of them, give no value. Two sites that lead to one form count once, and a quantity is over those that have it in all its methods.", "film's_making": "The film is modelled by 8 cubic, periodic and stoichiometric cells of 174 atoms, with no surface and no hydrogen of their own. A learned potential cooled each from a melt, at 10 K/ps from 1,900 to 700 K, at no pressure. r²SCAN relaxed the cells to zero pressure, though a cube keeps a shear stress of about 1 GPa, and aged them: it put a vacancy (neutral, and +2) or a proton at each O, or a hydride beside each metal atom, relaxed, undid that and relaxed again, and kept any form that was over 0.04 eV lower with no O–O or metal–metal bond. A wider search can still find lower ones. A sputtered or ALD film isn't made so, and its structure may differ.", "known_errors": "Against PySCF's r²SCAN with all electrons in 11 small molecules, the gradients at In, Ga and Zn were on average 10 to 12% too small with the usual potentials, and 2 to 4% with semicore ones, which free the next s and p shells. With either they were about 4% too small at O, and 3% too large at H. In four cells of amorphous InGaZnO₄, semicore potentials raised In's by 10%, Ga's by 9% and Zn's by 4%. No value here is corrected for that. In five defects' cells with the usual potentials, a cutoff of 600 eV or four k-points moved an element's in r²SCAN by under 1% on average. No larger cell was tried, and no second code has repeated a film.", "lab_check": "Against seven measured couplings of Zn, Ga and O in crystalline oxides and hydroxides, r²SCAN's median miss was 20%, which misses our bar of 15%, LAK's 20% and HSE06's 18%. r²SCAN's were 20 to 26% too small at three Ga, 43% at the one Zn, and up to 17% too large at three O. With semicore potentials, which we tried afterwards, its median miss was 18%. We found none at In or H, or in a film.", "summary_of": "Quadrupole couplings", "density_g/cm³": 5.53, "cells": 8, "the size of ²H's C_Q at an H on metal at charge +1, in MHz": {"values": 24, "how_many_of_those_are_of_a_form_that": {"leaves a lasting rearrangement of the film": 1}, "mean": {"r²SCAN": 0.073, "LAK": 0.075, "HSE06": 0.075}, "standard_deviation": {"r²SCAN": 0.014, "LAK": 0.014, "HSE06": 0.014}, "least": {"r²SCAN": 0.038, "LAK": 0.039, "HSE06": 0.04}, "most": {"r²SCAN": 0.11, "LAK": 0.114, "HSE06": 0.113}, "mean_by_the_atom's_neighbours,_or_for_a_hydroxyl's_H_by_its_O's": {"Ga (6 values)": {"r²SCAN": 0.073, "LAK": 0.076, "HSE06": 0.073}, "Ga2 (10 values)": {"r²SCAN": 0.076, "LAK": 0.079, "HSE06": 0.079}, "GaZn (3 values)": {"r²SCAN": 0.084, "LAK": 0.087, "HSE06": 0.087}, "InGa (3 values)": {"r²SCAN": 0.068, "LAK": 0.071, "HSE06": 0.07}}}, "the size of ²H's C_Q at an H on metal at charge −1 (with two electrons trapped on metals), in MHz": {"values": 26, "how_many_of_those_are_of_a_form_that": {"lies over another that a wider search found at its site": 13, "is of a sort that in HSE06 is almost never as stable as charge +1, except in Ga-rich films with no In": 26, "leaves a lasting rearrangement of the film": 4, "is shallow in r²SCAN, and may ionise in a larger cell": 6}, "mean": {"r²SCAN": 0.071, "LAK": 0.073, "HSE06": 0.072}, "standard_deviation": {"r²SCAN": 0.018, "LAK": 0.019, "HSE06": 0.018}, "least": {"r²SCAN": 0.036, "LAK": 0.037, "HSE06": 0.038}, "most": {"r²SCAN": 0.106, "LAK": 0.109, "HSE06": 0.108}, "mean_by_the_atom's_neighbours,_or_for_a_hydroxyl's_H_by_its_O's": {"Ga (8 values)": {"r²SCAN": 0.078, "LAK": 0.081, "HSE06": 0.079}, "Ga2 (7 values)": {"r²SCAN": 0.075, "LAK": 0.078, "HSE06": 0.078}, "GaZn (5 values)": {"r²SCAN": 0.069, "LAK": 0.071, "HSE06": 0.071}}}, "the size of ¹¹⁵In's C_Q at a metal with a share of the trapped electrons at charge −1 (with two electrons trapped on metals), in MHz": {"values": 11, "how_many_of_those_are_of_a_form_that": {"lies over another that a wider search found at its site": 6, "is of a sort that in HSE06 is almost never as stable as charge +1, except in Ga-rich films with no In": 11, "leaves a lasting rearrangement of the film": 1, "is shallow in r²SCAN, and may ionise in a larger cell": 2}, "mean": {"r²SCAN": 262, "LAK": 270, "HSE06": 277}, "standard_deviation": {"r²SCAN": 120, "LAK": 123, "HSE06": 126}, "least": {"r²SCAN": 89, "LAK": 102, "HSE06": 97}, "most": {"r²SCAN": 511, "LAK": 525, "HSE06": 536}, "mean_by_the_atom's_neighbours,_or_for_a_hydroxyl's_H_by_its_O's": {"4 O (5 values)": {"r²SCAN": 287, "LAK": 296, "HSE06": 302}, "5 O (3 values)": {"r²SCAN": 203, "LAK": 211, "HSE06": 219}}}, "the size of ¹⁷O's C_Q at the most changed O within 4 Å at charge +1, in MHz": {"values": 24, "how_many_of_those_are_of_a_form_that": {"leaves a lasting rearrangement of the film": 1}, "mean": {"r²SCAN": 4.87, "LAK": 4.58, "HSE06": 5.03}, "standard_deviation": {"r²SCAN": 1.17, "LAK": 1.09, "HSE06": 1.22}, "least": {"r²SCAN": 2.42, "LAK": 2.28, "HSE06": 2.48}, "most": {"r²SCAN": 6.7, "LAK": 6.39, "HSE06": 6.86}, "mean_by_the_atom's_neighbours,_or_for_a_hydroxyl's_H_by_its_O's": {"Ga2Zn (3 values)": {"r²SCAN": 4.87, "LAK": 4.57, "HSE06": 5.03}, "Ga3 (9 values)": {"r²SCAN": 5.72, "LAK": 5.39, "HSE06": 5.9}}}, "the size of ¹⁷O's C_Q at the most changed O within 4 Å at charge −1 (with two electrons trapped on metals), in MHz": {"values": 26, "how_many_of_those_are_of_a_form_that": {"lies over another that a wider search found at its site": 13, "is of a sort that in HSE06 is almost never as stable as charge +1, except in Ga-rich films with no In": 26, "leaves a lasting rearrangement of the film": 4, "is shallow in r²SCAN, and may ionise in a larger cell": 6}, "mean": {"r²SCAN": 4.5, "LAK": 4.24, "HSE06": 4.66}, "standard_deviation": {"r²SCAN": 1.45, "LAK": 1.38, "HSE06": 1.47}, "least": {"r²SCAN": 1.82, "LAK": 1.78, "HSE06": 1.89}, "most": {"r²SCAN": 7.5, "LAK": 7.12, "HSE06": 7.76}, "mean_by_the_atom's_neighbours,_or_for_a_hydroxyl's_H_by_its_O's": {"Ga2Zn (5 values)": {"r²SCAN": 4.97, "LAK": 4.63, "HSE06": 5.14}, "Ga3 (4 values)": {"r²SCAN": 5.54, "LAK": 5.23, "HSE06": 5.72}, "InGa2 (6 values)": {"r²SCAN": 4.49, "LAK": 4.23, "HSE06": 4.65}}}, "the size of ⁶⁷Zn's C_Q at a metal with a share of the trapped electrons at charge −1 (with two electrons trapped on metals), in MHz": {"values": 4, "how_many_of_those_are_of_a_form_that": {"is shallow in r²SCAN, and may ionise in a larger cell": 1, "is of a sort that in HSE06 is almost never as stable as charge +1, except in Ga-rich films with no In": 4, "leaves a lasting rearrangement of the film": 1, "lies over another that a wider search found at its site": 2}, "mean": {"r²SCAN": 21.4, "LAK": 21.8, "HSE06": 21.9}, "standard_deviation": {"r²SCAN": 11.6, "LAK": 11.8, "HSE06": 11.7}, "least": {"r²SCAN": 12.1, "LAK": 12.3, "HSE06": 12.4}, "most": {"r²SCAN": 36.2, "LAK": 37.0, "HSE06": 37.0}}, "the size of ⁶⁷Zn's C_Q at the nearest metal to an H on metal at charge −1 (with two electrons trapped on metals), in MHz": {"values": 6, "how_many_of_those_are_of_a_form_that": {"is shallow in r²SCAN, and may ionise in a larger cell": 2, "lies over another that a wider search found at its site": 4, "is of a sort that in HSE06 is almost never as stable as charge +1, except in Ga-rich films with no In": 6, "leaves a lasting rearrangement of the film": 1}, "mean": {"r²SCAN": 21.2, "LAK": 21.6, "HSE06": 21.8}, "standard_deviation": {"r²SCAN": 11.1, "LAK": 11.2, "HSE06": 11.3}, "least": {"r²SCAN": 8.6, "LAK": 9.2, "HSE06": 9.0}, "most": {"r²SCAN": 35.4, "LAK": 36.2, "HSE06": 36.7}, "mean_by_the_atom's_neighbours,_or_for_a_hydroxyl's_H_by_its_O's": {"3 O and 1 H (3 values)": {"r²SCAN": 20.4, "LAK": 20.6, "HSE06": 20.8}, "4 O and 1 H (3 values)": {"r²SCAN": 21.9, "LAK": 22.5, "HSE06": 22.7}}}, "the size of ⁷¹Ga's C_Q at a metal with a share of the trapped electrons at charge −1 (with two electrons trapped on metals), in MHz": {"values": 31, "how_many_of_those_are_of_a_form_that": {"lies over another that a wider search found at its site": 13, "is of a sort that in HSE06 is almost never as stable as charge +1, except in Ga-rich films with no In": 31, "leaves a lasting rearrangement of the film": 5, "is shallow in r²SCAN, and may ionise in a larger cell": 5}, "mean": {"r²SCAN": 24.5, "LAK": 25.8, "HSE06": 25.5}, "standard_deviation": {"r²SCAN": 9.3, "LAK": 9.4, "HSE06": 9.6}, "least": {"r²SCAN": 8.0, "LAK": 9.1, "HSE06": 8.3}, "most": {"r²SCAN": 44.1, "LAK": 45.8, "HSE06": 46.2}, "mean_by_the_atom's_neighbours,_or_for_a_hydroxyl's_H_by_its_O's": {"3 O (23 values)": {"r²SCAN": 24.0, "LAK": 25.2, "HSE06": 25.0}, "4 O (4 values)": {"r²SCAN": 19.4, "LAK": 20.9, "HSE06": 20.3}}}, "the size of ⁷¹Ga's C_Q at the nearest metal to an H on metal at charge +1, in MHz": {"values": 21, "mean": {"r²SCAN": 21.2, "LAK": 21.2, "HSE06": 22.0}, "standard_deviation": {"r²SCAN": 4.9, "LAK": 5.0, "HSE06": 5.2}, "least": {"r²SCAN": 11.3, "LAK": 11.0, "HSE06": 11.7}, "most": {"r²SCAN": 28.4, "LAK": 28.3, "HSE06": 29.5}, "mean_by_the_atom's_neighbours,_or_for_a_hydroxyl's_H_by_its_O's": {"3 O and 1 H (14 values)": {"r²SCAN": 22.5, "LAK": 22.4, "HSE06": 23.4}, "4 O and 1 H (7 values)": {"r²SCAN": 18.7, "LAK": 18.7, "HSE06": 19.2}}}, "the size of ⁷¹Ga's C_Q at the nearest metal to an H on metal at charge −1 (with two electrons trapped on metals), in MHz": {"values": 19, "how_many_of_those_are_of_a_form_that": {"lies over another that a wider search found at its site": 8, "is of a sort that in HSE06 is almost never as stable as charge +1, except in Ga-rich films with no In": 19, "leaves a lasting rearrangement of the film": 3, "is shallow in r²SCAN, and may ionise in a larger cell": 3}, "mean": {"r²SCAN": 23.0, "LAK": 23.0, "HSE06": 23.5}, "standard_deviation": {"r²SCAN": 8.5, "LAK": 8.5, "HSE06": 8.7}, "least": {"r²SCAN": 8.9, "LAK": 9.0, "HSE06": 8.9}, "most": {"r²SCAN": 38.8, "LAK": 38.9, "HSE06": 39.6}, "mean_by_the_atom's_neighbours,_or_for_a_hydroxyl's_H_by_its_O's": {"3 O and 1 H (13 values)": {"r²SCAN": 22.9, "LAK": 22.9, "HSE06": 23.5}, "4 O and 1 H (6 values)": {"r²SCAN": 23.0, "LAK": 23.1, "HSE06": 23.5}}}}